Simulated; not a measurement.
{"formula": "NbFeSb", "space_group": "F-43m", "property": "surface energy and band edges", "of": {"face": "(1 1 1)", "terminations": ["Sb, with Fe at 0.85 Å beneath it as cut", "Nb, with Fe at 0.86 Å beneath it as cut"]}, "method": {"name": "r²SCAN on a slab, with HSE06 for the band edges that are marked so", "program": "dft", "known_error": "In our tests on ten faces, ionisation energies were on average 0.4 eV off in HSE06 and 0.8 in r²SCAN, and up to 1.1 and 1.7 too low (MgO), and seven faces' affinities 0.3 and 0.4 eV off on average, and up to 0.9 and 1.2; the surface energy is untested."}, "notes": ["The slab has no spin, so any moment that Fe would take up at the face is left out.", "The band edges given are the crystal's own.", "The surface stress is rough: in our test on one face of a metal, it went from 0.8 to 1.9 N/m with the mesh and the thickness.", "The cut breaks 19.7 Nb–Sb (2.96 Å), 6.6 Fe–Sb (2.57 Å) and 6.6 Nb–Fe (2.57 Å) bonds per nm², for the two new faces together.", "The slab's two sides differ, so its energy and stress are their means, and any pair of numbers is in the order of the terminations.", "The slab is bare and stoichiometric. A learned potential (PET-OMat) chose its cut and starting positions, from which r²SCAN relaxed it, with its middle held. A reconstruction may have been missed.", "The values leave out spin–orbit coupling."], "caution": "Some of these results are doubtful; see the notes after them.", "values": {"mean_surface_energy_J_per_m2": 2.06, "ionisation_energy_eV": [4.93, 3.54], "electron_affinity_eV": [4.18, 2.8], "ionisation_energy_hse06_eV": [5.18, 3.87], "electron_affinity_hse06_eV": [3.92, 2.61], "work_function_eV": [4.75, 3.37], "mean_tensile_surface_stress_averaged_over_directions_N_per_m": 2.0, "outer_atoms_move_out_from_slab_middle_A": [{"Sb": -0.07}, {"Nb": -0.09}]}, "structure": {"cell": {"a": 5.925}, "sites": [["Nb", "4a", 0, 0, 0], ["Fe", "4c", 0.25, 0.25, 0.25], ["Sb", "4b", 0.5, 0.5, 0.5]], "relaxed_in": "r²SCAN", "starting_structure": "a calculated one from the Materials Project", "slab": {"atoms": 21, "thickness_A": 23.9, "surface_cell": {"a": 4.19, "b": 4.19, "gamma": 120.0}}}, "ground_state": {"method": "r²SCAN", "program": "dft", "energy_above_hull_meV_per_atom": 0, "magnetic_order": "none"}, "notes_on_the_results": {"notes": ["The slab has next to no gap, because its faces have states of their own or charge passes between them. Moments or a larger reconstruction could open a gap and lower the energy.", "HSE06 was run on a mesh that is coarse for a slab with no gap, so its band edges are less sure.", "The remaining notes are on the crystal's structure and ground state.", "Without spin–orbit coupling, a narrow gap in r²SCAN of a compound of Sb, Te, Hg or Tl can be too wide as well as too narrow."]}, "run_times": {"this_property": ["The learned potential PET-OMat, first guess at the structure, which DFT may not use (3 atoms): 8 s on 4 vCPUs (AMD EPYC).", "The learned potential PET-OMat, screening and relaxations of candidate slabs, 3 runs (at most 128 atoms): from 19 s (1 face) to 76 s (7 faces) on 16 vCPUs, summing to 2.0 min.", "r²SCAN relaxation in a fixed cell, 2 runs (cell with vacuum, 5 steps): 42 s (15 atoms, 36 k-points) and 81 s (21 atoms, 24 k-points) on 4 vCPUs.", "r²SCAN relaxation in a fixed cell (21 atoms, 63 k-points, cell with vacuum, 4 steps): 4 s on one H100 GPU.", "r²SCAN relaxation in a fixed cell, 6 runs (cell with vacuum): from 17 s (15 atoms, 81 k-points, 4 steps) to 54 s (30 atoms, 63 k-points, 4 steps) on 16 vCPUs (AMD EPYC), summing to 3.6 min.", "r²SCAN single point, 13 runs: from 10 s (3 atoms, 490 k-points) to 9.8 min (21 atoms, 130 k-points, cell with vacuum) on 4 vCPUs, summing to 18 min.", "r²SCAN single point, 5 runs (cell with vacuum): from 28 s (21 atoms, 169 k-points) to 93 s (42 atoms, 100 k-points) on 16 vCPUs (AMD EPYC), summing to 5.0 min.", "HSE06 single point with band energies (3 atoms, 7×7×7 k-mesh, bands at 4 k-points): 17 s on 16 vCPUs (Intel Xeon).", "r²SCAN single point with band energies (3 atoms, 7×7×7 k-mesh, bands at 1 k-point): 6 s on 4 vCPUs (AMD EPYC).", "r²SCAN single point with band energies (21 atoms, 169 k-points, bands at 16 k-points, cell with vacuum): 31 s on 16 vCPUs (AMD EPYC).", "HSE06 single point, 3 runs (cell with vacuum): from 5.9 min (15 atoms, 25 k-points) to 44 min (30 atoms, 16 k-points) on 16 vCPUs (AMD EPYC), summing to 59 min.", "Together these used 20 vCPU-hours and 4 s of an H100.", "These runs were for 4 cuts of its faces together."]}}